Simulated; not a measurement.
{"material": "perovskite BaZrO₃ with 2 Na for Ba and 1 O vacancy in 8 formula units, in the lowest arrangement found, stress-free", "wanted": "its permittivity, soft modes and gap, as a capacitor's dielectric", "series": ["perovskite BaMO₃ with 2 Na for Ba and 1 O vacancy in 8 formula units, in the lowest arrangement found, stress-free: M changes", "perovskite AZrO₃ with 2 Na for A and 1 O vacancy in 8 formula units, in the lowest arrangement found, stress-free: A changes"], "method": "Plane-wave PAW DFT in VASP 6.6.1 (a patched build, r10 and r13), at 0 K and without spin, in a neutral periodic cell, Ba₆Na₂Zr₈O₂₃. It has a cutoff of 600 eV, mostly the GW potentials, a correction for Pulay stress, and 8 k-points, moved a quarter of a step off Γ. The learned potential PET-MAD relaxed all 7 distinct arrangements of the added and missing atoms. It then searched for distortions from 188 shaken starts, and PBEsol relaxed its lowest 5 minima and went on from the lowest. The arrangements had two searches, of which the second and longer favoured symmetric ones, and replaced the first only if PBEsol put it 3 meV per formula unit lower. As the cell repeats, its added Na atoms form endless rows of sites under 4 Å apart. Each functional relaxed the atoms and the lattice itself, and went on downhill wherever a vibration at Γ was unstable, alone or with a strain, whose stiffness was taken from the learned potential. So only distortions with this cell's period were tried. Force constants are by central differences: along all 114 directions in PBEsol, and along the soft and polar ones (29 in r²SCAN+rVV10 and 25 in the LDA) in the others, with PBEsol's between the rest. Optical permittivities and Born charges are by perturbation theory, which VASP doesn't have for meta-GGAs. So each permittivity that is labelled r²SCAN+rVV10 has that functional's structure and forces, but PBEsol's optical part and Born charges on that structure. For fields of 1 MV/cm, the atoms are relaxed at fixed strain under the field's forces on their zero-field Born charges, with the symmetry that the field leaves. Gaps are on a finer mesh through Γ. A hybrid's is for the r²SCAN+rVV10 structure, as PBEsol's gap there plus the hybrid's change from it on a coarse mesh. The dielectric-dependent hybrid is PBE0 with its share of exact exchange set to 1 over PBEsol's mean optical permittivity there. In r²SCAN+rVV10 the force on an atom of Na has a numerical ripple as it crosses the real-space grid. That was measured by sliding the whole crystal rigidly, at one k-point, and taken off the force constants, though some of it remains in the structure and in the values in a field. ", "definitions": "Permittivities are relative and at fixed strain, for one domain with classical ions at 0 K, and have no part from moving walls, hopping defects or carriers. a, b and c are the conventional axes of the ideal perovskite structure, as this cell deforms them. Where it shears them, values along a, b and c are along the three perpendicular directions that lie nearest to them. A mean is a third of the trace. A numerical range is for every force constant being 0.1 eV/Å² stiffer or softer, and a permittivity is given as over a value where a direction that carries a dipole is too flat to resolve. The permittivity between two fields is the change in electric displacement over the change in field, each applied to the relaxed cell. An axis's soft mode is the lowest transverse vibration that gives at least a tenth of the ions' permittivity along it, or else the one that gives most. Where several give about a tenth, a slight change in the forces can change which that is. A negative frequency is an imaginary one. A polar distortion is one that allows a polarisation which the ions on their ideal sites wouldn't, and may be only a dopant's off-centring. Shifts are from the nearest ideal sites, less the anions' mean shift. Their polarisation has no part from the electrons, and includes that of the atoms that move around a dopant or vacancy, which isn't ferroelectricity. Space groups hold within 0.012 Å, and coordinations are Hoppe's effective ones. A cell's framework is the bonds of the cations on Zr's sites, up to 1.3 times each one's mean length. The cell counts as its phase while it keeps most of the ideal framework's bonds, gains few others, and keeps roughly its shape, so it may be tilted, distorted, or rebuilt around a dopant.", "known_errors": ["Against measurements, where the first method is judged by marks that were set beforehand. In these checks alone, a cell with any polar distortion counts as having a 1/ε of 0, since none of the measured crystals is ferroelectric.", "1/ε of zirconates, hafnates, scandates and like perovskites at room temperature, in r²SCAN+rVV10, PBEsol and the LDA: 22 values are off by a mean 10%, 13% and 11%, or with signs −2.5%, −8% and −2.3% (mark 20%). That passes.", "1/ε between undoped oxides or their axes, in r²SCAN+rVV10, PBEsol and the LDA: 20 changes are off by 23%, 24% and 26% of their mean size (mark 50%); the sign is right in 20, 20 and 20 of 20 (mark 80%). That passes. Scored again afterwards, with each polar cell's own permittivity: 20 changes are off by 24%, 26% and 26% of their mean size; the sign is right in 20, 19 and 20 of 20.", "1/ε with doping or alloying, in rutile, perovskites and MgO, where Al in rutile has only a sign, in r²SCAN+rVV10, PBEsol and the LDA: 7 changes are off by 132%, 122% and 136% of their mean size (mark 50%); the sign is right in 8, 5 and 7 of 10 (mark 80%). That misses. Scored again afterwards, with each polar cell's own permittivity: 7 changes are off by 62%, 72% and 63% of their mean size; the sign is right in 8, 6 and 7 of 10.", "The permittivity in a field has no check against measurements for such oxides.", "Undoped oxides' soft modes at room temperature, in r²SCAN+rVV10, PBEsol and the LDA: 11 values are off by a mean 17%, 27% and 15%, or with signs −14%, −27% and −9% (mark 15%). That misses.", "Undoped oxides' lattice constants at room temperature, in r²SCAN+rVV10, PBEsol and the LDA: 12 values are off by a mean 0.2%, 0.3% and 1.2%, or with signs −0.2%, −0.3% and −1.2% (mark 0.5%). That passes.", "Undoped oxides' optical permittivity, which for the first method is PBEsol's on its structure, in r²SCAN+rVV10, PBEsol and the LDA: 7 values are off by a mean 15%, 16% and 15%, or with signs 15%, 16% and 15% (mark 10%). That misses.", "Undoped oxides' gaps, mostly optical ones, in HSE06, the dielectric-dependent hybrid, r²SCAN+rVV10, PBEsol and the LDA: 18 values are off by a mean 8%, 6%, 29%, 42% and 40%, or with signs −2.6%, 3.0%, −29%, −42% and −40% (mark 10%); 11 changes are off by 38%, 20%, 38%, 48% and 43% of their mean size (mark 50%); the sign is right in 10, 11, 10, 9 and 10 of 11 (mark 80%). That passes.", "A ferroelectric cell's permittivity is that of one frozen domain. So a dopant or strain that makes it more polar can lower it here, and yet raise it at room temperature, by bringing the Curie point nearer. No such permittivity has a check against measurements.", "A finer k-mesh moved a soft mode's force constant by up to 0.1 eV/Å² in rutile, anatase and SrTiO₃, which is about 3% of a permittivity of 100, and 30% of one of 1,000. Equivalent axes can differ by as much. Four cases were repeated whole on finer meshes, which moved their gaps by under 1%.", "In the first 63 repeats in Quantum ESPRESSO, with other potentials, PBEsol's 1/ε differed by a median 3%. Soft crystals differed more: KTaO₃'s permittivity was about 330 here and 2,500 there, and BaO's 109 and 75.", "A doped cell is one arrangement, and not an average over them. So the arrangement, and the cell's shape, can decide the sign of a change, and of a trend with the share.", "The learned potential slightly favours polar forms. Of the first 135 cells that were searched again from another seed, two ended lower, by 1 and 4 meV per formula unit. "], "doubts": ["Some of these results are doubtful; see the notes after them."], "static_permittivity_along_a_b_c": {"r²SCAN+rVV10": [50.5, 40.6, 42.1], "PBEsol": [52.8, 49.7, 44.4], "LDA": [49.1, 42.7, 41.6]}, "mean_static_permittivity": {"r²SCAN+rVV10": 44.4, "PBEsol": 49.0, "LDA": 44.5}, "optical_permittivity_along_a_b_c": {"PBEsol on the r²SCAN+rVV10 structure": [4.75, 4.62, 4.7], "PBEsol": [4.75, 4.62, 4.7], "LDA": [4.74, 4.61, 4.69]}, "along a (the most polarisable axis in PBEsol)": {"static_permittivity's_numerical_range": {"r²SCAN+rVV10": [40.7, "no upper bound"], "PBEsol": [44.4, "no upper bound"], "LDA": [39.7, "no upper bound"]}, "permittivity_between_fields_of_±1_MV_per_cm": {"r²SCAN+rVV10": 45.8, "PBEsol": 63.5, "LDA": 85.0}, "polarisation_gained_in_each_field_uC_per_cm2": {"r²SCAN+rVV10": [3.96, 3.96], "PBEsol": [5.53, 5.53], "LDA": [7.44, 7.44]}, "energy_stored_in_each_field_J_per_cm3": {"r²SCAN+rVV10": [2.18, 2.18], "PBEsol": [3.04, 3.04], "LDA": [3.63, 3.63]}}, "soft_mode_along_a_b_c_per_cm": {"r²SCAN+rVV10": [35, 97, 48], "PBEsol": [36, 87, 79], "LDA": [31, 91, 13]}, "its_share_of_the_ions'_permittivity": {"r²SCAN+rVV10": [0.39, 0.29, 0.12], "PBEsol": [0.28, 0.33, 0.14], "LDA": [0.32, 0.22, 0.17]}, "the_cell's_lowest_and_highest_optical_vibration_per_cm": {"PBEsol": [31, 854]}, "gap_eV": {"r²SCAN+rVV10": 2.93, "PBEsol": 2.64, "LDA": 2.67, "HSE06": 4.02, "dielectric-dependent hybrid": 4.43}, "dielectric-dependent_hybrid's_share_of_exact_exchange": 0.213, "space_group": {"r²SCAN+rVV10": "Pmm2, whose arrangement is itself polar", "PBEsol": "Pmm2, whose arrangement is itself polar", "LDA": "Pmm2, whose arrangement is itself polar"}, "a_b_c_A": {"r²SCAN+rVV10": [4.163, 4.2, 4.161], "PBEsol": [4.151, 4.189, 4.151], "LDA": [4.12, 4.157, 4.119]}, "angles_deg": {"r²SCAN+rVV10": [90.0, 90.0, 90.0], "PBEsol": [90.0, 90.0, 90.0], "LDA": [90.0, 90.0, 90.0]}, "volume_per_formula_unit_A3": {"r²SCAN+rVV10": 72.77, "PBEsol": 72.17, "LDA": 70.55}, "mean_polar_shift_of_Zr_along_a_b_c_A": {"r²SCAN+rVV10": [0.0, 0.0, 0.015], "PBEsol": [0.0, 0.0, 0.022], "LDA": [0.0, 0.0, 0.024]}, "polarisation_of_the_ions'_shifts_by_formal_charges_uC_per_cm2": {"r²SCAN+rVV10": 2.3, "PBEsol": 3.4, "LDA": 3.8}, "mean_angle_at_the_anions_that_join_octahedra_deg": {"r²SCAN+rVV10": 171.8, "PBEsol": 171.5, "LDA": 170.9}, "what_explains_them_in_r²SCAN+rVV10": {"by_element": {"Ba": {"mean_bond_A": 2.906, "shortest_bond_A": 2.781, "coordination": 11.0, "largest_shift_A": 0.11, "mean_PBEsol_born_charge_along_a_b_c_e": [2.68, 2.74, 2.56]}, "Na": {"mean_bond_A": 2.701, "shortest_bond_A": 2.528, "coordination": 6.3, "largest_shift_A": 0.52, "mean_PBEsol_born_charge_along_a_b_c_e": [1.11, 1.25, 1.26]}, "Zr": {"mean_bond_A": 2.084, "shortest_bond_A": 1.947, "coordination": 5.7, "largest_shift_A": 0.16, "mean_PBEsol_born_charge_along_a_b_c_e": [6.05, 5.54, 6.01]}, "O": {"largest_shift_A": 0.34, "mean_PBEsol_born_charge_along_a_b_c_e": [-2.9, -2.75, -2.87]}}, "framework's_bonds": {"ideal": 46, "lost": 0, "new": 0}, "cations_on_the_sites_beside_each_anion_vacancy": ["Zr Zr"], "valence_edge": {"over_the_mean_potential_at_the_oxygen_cores_eV": 121.84, "elements'_shares": {"O": 0.99}}, "conduction_edge": {"over_the_mean_potential_at_the_oxygen_cores_eV": 124.77, "elements'_shares": {"Zr": 0.52, "O": 0.33, "Ba": 0.14}}}, "changes": {"from": "perovskite BaZrO₃, stress-free", "1000 over the mean static permittivity": {"r²SCAN+rVV10": 1.9, "PBEsol": 2.4, "LDA": 2.0, "methods_agree_on_the_sign": "yes"}, "the permittivity between fields of ±1 MV/cm along the most polarisable axis": {"r²SCAN+rVV10": -2.6, "PBEsol": 7.3, "LDA": 35.2, "methods_agree_on_the_sign": "no"}, "the gap, in eV": {"r²SCAN+rVV10": -0.81, "PBEsol": -0.61, "LDA": -0.61, "HSE06": -0.73, "dielectric-dependent hybrid": -0.64, "methods_agree_on_the_sign": "yes"}}, "r²SCAN+rVV10_structure": {"cell_A": [[8.327, 0.0, 0.0], [0.0, 8.4, 0.0], [0.0, 0.0, 8.323]], "fractional_positions": {"Ba": "0.9917 0.0000 0.9944; 0.9955 0.0000 0.5098; 0.9946 0.5000 0.5122; 0.5083 0.0000 0.9944; 0.5045 0.0000 0.5098; 0.5054 0.5000 0.5122", "Na": "0.9399 0.5000 0.9841; 0.5601 0.5000 0.9841", "Zr": "0.2500 0.2685 0.2458; 0.2500 0.2502 0.7569; 0.2500 0.7315 0.2458; 0.2500 0.7498 0.7569; 0.7500 0.2492 0.2492; 0.7500 0.2528 0.7535; 0.7500 0.7508 0.2492; 0.7500 0.7472 0.7535", "O": "0.2500 0.2097 0.0069; 0.0064 0.2235 0.2538; 0.2500 0.2317 0.4925; 0.0003 0.2502 0.7473; 0.2500 0.0000 0.7409; 0.2500 0.7903 0.0069; 0.0064 0.7765 0.2538; 0.2500 0.5000 0.2565; 0.2500 0.7683 0.4925; 0.0003 0.7498 0.7473; 0.2500 0.5000 0.7338; 0.7500 0.2566 0.0012; 0.4936 0.2235 0.2538; 0.7500 0.0000 0.2455; 0.7500 0.2525 0.5006; 0.4997 0.2502 0.7473; 0.7500 0.0000 0.7536; 0.7500 0.7434 0.0012; 0.4936 0.7765 0.2538; 0.7500 0.5000 0.2542; 0.7500 0.7475 0.5006; 0.4997 0.7498 0.7473; 0.7500 0.5000 0.7470"}}, "notes_on_the_results": {"doubts": ["In r²SCAN+rVV10, PBEsol and the LDA a vibration that carries a dipole is so soft that the static permittivity along a (the most polarisable axis in PBEsol) is uncertain by more than 20%.", "In the LDA a field of 1 MV/cm polarises it over 50% more than its static permittivity would, so it's probably driven into or near another form, and may not come back.", "In PBEsol and the LDA the cell is polar, so its permittivity may be a frozen ferroelectric's, and far from that at room temperature.", "In the LDA a vibration is so flat that the space group, and the directions of any tilts or polarisation, aren't settled."]}, "run_times": ["a search with the learned potential PET-MAD (39 atoms): 225 s on 16 vCPUs (Intel Xeon).", "a search with the learned potential PET-MAD (39 atoms): 314 s on 32 vCPUs (Intel Xeon).", "PBEsol relaxation in VASP, 6 runs (39 atoms): 423 to 931 s each on 32 vCPUs (AMD EPYC, Intel Xeon).", "PBEsol forces on displaced atoms in VASP, 5 runs (39 atoms): 1,310 to 1,956 s each on 32 vCPUs (AMD EPYC, Intel Xeon).", "r²SCAN+rVV10 relaxation in VASP, 2 runs (39 atoms): 968 to 1,875 s each on 32 vCPUs (AMD EPYC, Intel Xeon).", "PBEsol permittivity and Born charges by perturbation theory in VASP, 2 runs (39 atoms): 1,874 to 3,107 s each on 32 vCPUs (AMD EPYC, Intel Xeon).", "r²SCAN+rVV10 forces on displaced atoms in VASP, 6 runs (39 atoms): 830 to 2,007 s each on 32 vCPUs (AMD EPYC, Intel Xeon).", "r²SCAN+rVV10 forces on a crystal that slides across the grid in VASP, 3 runs (39 atoms): 285 to 2,044 s each on 16 vCPUs (AMD EPYC, Intel Xeon).", "r²SCAN+rVV10 relaxation under constant forces in VASP, 5 runs (39 atoms): 1,556 to 3,440 s each on 32 vCPUs (AMD EPYC, Intel Xeon).", "r²SCAN+rVV10 levels on a fine mesh in VASP (39 atoms): 755 s on 32 vCPUs (AMD EPYC).", "PBEsol relaxation under constant forces in VASP (39 atoms): 690 s on 32 vCPUs (Intel Xeon).", "PBEsol levels on a fine mesh in VASP, 2 runs (39 atoms): 591 to 756 s each on 32 vCPUs (AMD EPYC, Intel Xeon).", "LDA relaxation in VASP (39 atoms): 572 s on 32 vCPUs (AMD EPYC).", "LDA forces on displaced atoms in VASP, 2 runs (39 atoms): 1,010 to 1,143 s each on 32 vCPUs (AMD EPYC, Intel Xeon).", "LDA permittivity and Born charges by perturbation theory in VASP (39 atoms): 2,141 s on 32 vCPUs (AMD EPYC).", "LDA relaxation under constant forces in VASP (39 atoms): 619 s on 32 vCPUs (Intel Xeon).", "LDA levels on a fine mesh in VASP (39 atoms): 556 s on 32 vCPUs (Intel Xeon).", "HSE06 single point in VASP (39 atoms): 862 s on 32 vCPUs (Intel Xeon).", "dielectric-dependent hybrid single point in VASP (39 atoms): 987 s on 32 vCPUs (AMD EPYC)."]}